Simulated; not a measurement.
{"formula": "RbTlPuSe3", "space_group": "P2_1/m", "property": "one free layer's structure and bands, and the energy to peel it off the crystal", "method": {"name": "r²SCAN+rVV10, with HSE06 for the gap that is marked so", "program": "dft", "known_error": "Layers with moments or a Hubbard U are all but untested against measurement, and in our tests of r²SCAN+rVV10 on others its exfoliation energies lay within the wide scatter of measurements for three crystals and 35% under the one measurement for a fourth, the gaps of 11 monolayers were on average a fifth narrower than tunnelling spectra give on a substrate (which itself narrows them), and the ionisation energies of three dichalcogenides were within 0.15 eV of the usual values on a substrate, so that with the narrow gaps their affinities came out 0.4 to 0.6 eV too large, while wide-gap BN's ionisation energy was 1.5 eV too small. Those tests were all without HSE06."}, "notes": ["The gap is called direct or indirect in the zone of the layer's magnetic cell.", "X lies along the layer's a, and Y along its b.", "The f electrons may fill other orbitals in each run in HSE06 or with spin–orbit coupling, which isn't checked, so those gaps are less sure.", "The layer's other figures leave out spin–orbit coupling.", "The free layer keeps the order of spins that it has within the crystal, and no other was tried.", "The layer was relaxed with about 14 Å of vacuum between its images, keeping its symmetry, and wasn't tested for distortions or unstable vibrations. Its cell is converged to about 0.3% by its stress, with any steps made between relaxations in fixed cells.", "The space group and the ground state are the bulk crystal's, as are the sizes of the errors in the later notes, though their warnings about the method hold for the layer too.", "The remaining notes are on the crystal's structure and ground state.", "A partly filled 5f shell has several states in r²SCAN, and a calculation can end in one that is up to 0.1 eV per atom above the lowest, with another gap and another ranking of the magnetic orders.", "r²SCAN puts the filled 5f levels of plutonium too high and the empty ones too low, so the real gap may be much wider than r²SCAN's.", "r²SCAN+rVV10 can choose the wrong magnetic order, or give one to a crystal that really has none."], "caution": "Some of these results are doubtful; see the notes after them.", "values": {"exfoliation_energy_meV_per_Å2": 25.2, "exfoliation_energy_meV_per_atom": 77, "layer_band_gap_eV": 0.51, "layer_gap_is_direct": null, "layer_least_direct_gap_eV": 0.6, "layer_least_direct_gap_at": "Y", "layer_band_gap_hse06_eV": 1.28, "layer_band_gap_with_spin_orbit_eV": 0.4, "layer_ionisation_energy_eV": 5.13, "layer_electron_affinity_eV": 4.62, "layer_magnetic_order": "antiferromagnetic", "layer_thickness_between_outermost_nuclei_Å": 10.37, "layer_strain_when_freed_percent": {"least": -0.8, "greatest": 0.2}, "layer_spacing_in_the_crystal_Å": 10.4, "shortest_contact_between_layers_Å": 3.57}, "structure": {"free_layer": {"layer_group_in_its_standard_setting": "p2_1/m11", "cell": {"a": 4.269, "b": 17.008, "gamma": 90.0}, "columns": ["element", "x", "y", "height_Å", "moment_within_its_sphere_μB"], "atoms": [["Rb", 0.25, 0.4645, -1.913, 0.0], ["Rb", 0.25, 0.9645, -1.913, 0.0], ["Rb", 0.75, 0.0355, 1.913, 0.0], ["Rb", 0.75, 0.5355, 1.913, 0.0], ["Tl", 0.25, 0.1534, -5.184, 0.01], ["Tl", 0.25, 0.6534, -5.184, -0.01], ["Tl", 0.75, 0.3466, 5.184, 0.01], ["Tl", 0.75, 0.8466, 5.184, -0.01], ["Pu", 0.75, 0.2161, -1.764, -4.18], ["Pu", 0.75, 0.716, -1.764, 4.18], ["Pu", 0.25, 0.2839, 1.764, -4.18], ["Pu", 0.25, 0.784, 1.764, 4.18], ["Se", 0.75, 0.0879, -3.386, 0.11], ["Se", 0.75, 0.5879, -3.386, -0.11], ["Se", 0.25, 0.2828, -3.192, 0.12], ["Se", 0.25, 0.7828, -3.192, -0.12], ["Se", 0.25, 0.1522, -0.116, 0.13], ["Se", 0.25, 0.6522, -0.116, -0.13], ["Se", 0.75, 0.3478, 0.116, 0.13], ["Se", 0.75, 0.8478, 0.116, -0.13], ["Se", 0.75, 0.2172, 3.192, 0.12], ["Se", 0.75, 0.7172, 3.192, -0.12], ["Se", 0.25, 0.4121, 3.386, 0.11], ["Se", 0.25, 0.9121, 3.386, -0.11]], "relaxed_in": "r²SCAN+rVV10"}, "bulk_crystal": {"cell": {"a": 8.485, "b": 4.304, "c": 10.441, "beta": 95.08}, "sites": [["Rb", "2e", 0.0901, 0.25, 0.1802], ["Tl", "2e", 0.7542, 0.25, 0.5052], ["Pu", "2e", 0.4125, 0.25, 0.8315], ["Se", "2e", 0.1392, 0.25, 0.6763], ["Se", "2e", 0.4708, 0.25, 0.3072], ["Se", "2e", 0.6968, 0.25, 0.0105]], "relaxed_in": "r²SCAN+rVV10", "starting_structure": "a calculated one from the Alexandria database"}}, "ground_state": {"method": "r²SCAN+rVV10", "program": "dft", "energy_above_hull_meV_per_atom": 31, "magnetic_order": "antiferromagnetic"}, "notes_on_the_results": {"notes": ["The layer's gap comes out indirect, with its valence top at Y and its conduction bottom at S, but by under 0.1 eV, too little for the method to settle.", "In HSE06, by the DFT code, at the same positions and without spin–orbit coupling, the layer's gap is 1.28 eV. The crystal's gap in HSE06 is 0.83 eV.", "In the DFT code's r²SCAN+rVV10, the layer's gap is 0.40 eV with spin–orbit coupling and 0.51 eV without. The gaps alone don't show whether it has inverted the bands. The edges weren't searched for, so the gap with it may be narrower. The run with the coupling was started with the spins along the layer's normal.", "The cell given is the layer's magnetic one, with 2 times the area of its chemical cell.", "The layer keeps about the crystal's gap, which suggests that its f electrons fill the same orbitals. If they don't, the exfoliation energy may be far off.", "The shortest contact between the crystal's layers is Tl–Se, which may be partly a chemical bond, unlike those in the van der Waals crystals of our tests.", "The remaining notes are on the crystal's structure and ground state.", "The ground state's moments on plutonium are the spins alone, without the orbital moments that spin–orbit coupling brings. The real moments on plutonium, and their order, may be quite different, or they may vanish.", "The ground state's band edges weren't searched for again with spin–orbit coupling, so its gap with that may be too wide."]}, "run_times": {"this_property": ["r²SCAN+rVV10 single point, 5 runs (24 atoms, spin-polarised): from 2.2 min (56 k-points) to 9.2 min (14 k-points, cell with vacuum) on 16 vCPUs (Intel Xeon), summing to 29 min.", "r²SCAN+rVV10 relaxation in a fixed cell, 4 runs (24 atoms, 14 k-points, spin-polarised, cell with vacuum): from 9.5 min (5 steps) to 23 min (3 steps) on 16 vCPUs (Intel Xeon), summing to 57 min.", "r²SCAN+rVV10 single point with band energies, 5 runs (24 atoms, spin-polarised, cell with vacuum): from 3.5 min (8 k-points, bands at 12 k-points) to 41 min (16 k-points, bands at 50 k-points) on 16 vCPUs (Intel Xeon), summing to 75 min.", "HSE06 single point with band energies, 3 runs (24 atoms, spin-polarised): from 12 min (15 k-points, bands at 5 k-points) to 2.2 h (4 k-points, bands at 6 k-points, cell with vacuum) on 32 vCPUs, summing to 3.1 h.", "PBEsol+U single point, 4 runs (24 atoms, 4 k-points, spin-polarised): from 44 s to 7.1 min (cell with vacuum) on 4 vCPUs (Intel Xeon), summing to 12 min.", "PBEsol+U search for the lowest filling of the orbitals (24 atoms, 4 k-points, spin-polarised, cell with vacuum, light settings): 6.3 min on 16 vCPUs (Intel Xeon).", "PBEsol+U search for the lowest filling of the orbitals (24 atoms, 4 k-points, spin-polarised, light settings): 2.9 min on 4 vCPUs (Intel Xeon).", "HSE06 single point with band energies, with its SCF unconverged, 2 runs (24 atoms, 4 k-points, bands at 6 k-points, spin-polarised, cell with vacuum): 7.2 to 16 min each on 32 vCPUs (Intel Xeon).", "r²SCAN+rVV10+SOC single point with band energies (24 atoms, 8 k-points, bands at 12 k-points, cell with vacuum): 42 min on 16 vCPUs (Intel Xeon).", "Together these used 168 vCPU-hours."]}}